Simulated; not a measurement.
{"formula": "CeBr4", "space_group": "C2/m", "property": "relaxed structure and formation energy", "method": {"name": "r²SCAN+rVV10", "program": "dft", "known_error": "On layered crystals in our tests, it missed measured formation enthalpies by 0.08 eV per atom and volumes by 1.9% on average. Its competing phases and elements may have used any of our builds. Put on one zero, their energies agreed within 0.13 meV per atom in nine of ten, but about one magnetic run in fifty ended in another state."}, "notes": ["The hull is built from a list of measured and predicted phases of these elements, in the same method. Most of those were relaxed by a learned potential and then loosely by DFT, which in a few left the potential's cell as it was.", "A label such as Br1 counts that element's sites, in the structure's order.", "The formation energy is relative to fcc Ce and solid Br₂.", "r²SCAN leaves the 4f electron of trivalent Ce at the Fermi level, which can make an insulator a metal. A partly filled 4f shell has several states in r²SCAN, and a calculation can end in one that is up to 0.1 eV per atom above the lowest.", "The gap of a halide in r²SCAN+rVV10 is typically 25 to 35% too narrow, by our tests."], "caution": "Some of these results are doubtful; see the notes after them.", "structure": {"cell": {"a": 11.062, "b": 8.838, "c": 6.964, "beta": 96.61}, "sites": [["Ce", "4i", 0.1972, 0, 0.4394], ["Br", "4i", 0.0595, 0, 0.759], ["Br", "4i", 0.3359, 0, 0.1522], ["Br", "8j", 0.1341, 0.3074, 0.3257]], "relaxed_in": "r²SCAN+rVV10", "before_relaxation": {"source": "a calculated one, made by putting other elements into a structure from the Materials Project or the Crystallography Open Database and relaxing it with the learned potential PET-OMat", "space_group": "C2/m", "cell": {"a": 11.389, "b": 8.968, "c": 7.56, "beta": 93.76}, "sites": [["Ce", "4i", 0.1963, 0, 0.444], ["Br", "4i", 0.0473, 0, 0.7369], ["Br", "4i", 0.3228, 0, 0.1594], ["Br", "8j", 0.1406, 0.3096, 0.3465]]}}, "values": {"formation_energy_eV_per_atom": -1.734, "energy_above_hull_meV_per_atom": 20, "cohesive_energy_eV_per_atom": 3.79, "band_gap_eV": 1.1, "gap_is_direct": true, "least_direct_gap_eV": 1.1, "density_g_per_cm3": 4.52, "volume_Å3_per_atom": 33.82, "magnetic_order": "none", "dimensions_of_bonding": 2, "is_polar": false, "nearest_neighbours_Å": {"Ce–Br": 2.66}, "neighbours": {"Ce": "7 Br at 2.66 to 3.01 Å [distorted CeBr₇ pentagonal bipyramid]", "Br1": "2 Ce at 2.84 and 3.01 Å (102° apart)", "Br2": "1 Ce at 2.66 Å", "Br3": "2 Ce at 2.89 Å (106° apart)"}, "lowest_mixture_of_other_formulas": [{"formula": "CeBr3", "space_group": "P6_3/m", "share_of_atoms": 0.8, "formation_energy_eV_per_atom": -2.185, "structure_is_from": "the Materials Project"}, {"formula": "Br2", "share_of_atoms": 0.2}], "energy_above_that_mixture_meV_per_atom": 14}, "notes_on_the_results": {"notes": ["DFT reaches this structure both by itself and after a learned potential has taken the relaxation's first steps. No distortion of lower symmetry was looked for, except any that an order of spins or orbitals brings, so the crystal may be unstable against one.", "Through its 7 Br, Ce shares edges with 3 Ce.", "The strongest bonds, judged by their lengths, form layers, and the shortest contact between those is Br–Br at 3.74 Å.", "The crystal lies 20 meV per atom above another structure of this formula, one built by analogy with a form of ThBr₄, in space group I4_1/a. That structure has a formation energy of −1.754 eV per atom and 29.7 Å³ per atom, and is listed with 10 atoms in its primitive cell. On its own mesh of k-points, that structure's gap is 0.5 eV in r²SCAN+rVV10 (a full calculation, which looks between those k-points, may find it up to 1 eV narrower, or closed).", "No moments survive from a start with parallel spins.", "The band gap is direct, at a point near k = (0.13, 0, 0.37). The conduction bands are as low at the zone-boundary point k = (1, 0, 0), to within 0.01 eV. Here k is in the reciprocal axes of the conventional cell.", "Its Ce comes out tetravalent, with no moment, which is doubtful in a compound without N, O, F or Cl: in our tests Ce was trivalent in all 30 such compounds that had a gap and a measured structure, though most of their formulas ask for that. So the real crystal, if it exists, may have moments on Ce, and then a narrower gap or none, whatever the method's usual error."]}, "run_times": {"relaxation_and_ground_state": ["r²SCAN+rVV10 single point, 2 runs (10 atoms, spin-polarised): 15 s (30 k-points) and 15 s (24 k-points) on 4 vCPUs.", "r²SCAN+rVV10 relaxation, 2 runs (10 atoms): 11 s (147 k-points, 2 steps) and 12 s (30 k-points, 7 steps) on 16 vCPUs (AMD EPYC).", "r²SCAN+rVV10 relaxation, 2 runs (10 atoms): 13 s (24 k-points, 5 steps) and 17 s (18 k-points, 6 steps) on 4 vCPUs (AMD EPYC).", "r²SCAN+rVV10 single point with band energies (10 atoms, 30 k-points, bands at 77 k-points): 8 s on 16 vCPUs (AMD EPYC).", "r²SCAN+rVV10 single point with band energies, 2 runs (10 atoms, 30 k-points): 15 s (bands at 30 k-points) and 18 s (bands at 31 k-points) on 4 vCPUs (AMD EPYC).", "Together these used 14 vCPU-minutes."]}}